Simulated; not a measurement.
{"what": "Decomposition of Ir(acac)3 in the gas", "formula": "IrC15H21O6", "abbreviations": {"acac": "acetylacetonate, C5H7O2"}, "about": "The first step by which one uncharged molecule falls into two, in the gas, which competes with atomic layer deposition. Routes of several steps, chains of radicals, reactions between molecules and those on surfaces weren't searched, and any of them can be far faster. The molecule is a precursor, a co-reactant or a possible by-product of a cycle that deposits a conductor, and may never have been made. Formulas show which atoms are joined, and no multiple bonds.", "method": {"program": "The DFT code, in Gaussian basis sets, with all electrons and scalar relativity (X2C), but for the values that are marked as in plane waves.", "search": "The learned potential OrbMol-v2 searched each species' shapes, conformers and spins. It also ranked the breaking of every bond outside a ring, and the usual eliminations, in which an atom or group moves through a ring of up to six to another that then leaves. It sought the saddles of up to six with low products. DFT followed the loss of each ligand from a metal, and what the potential found likeliest of the rest. Retro-ene steps, those that break two bonds of a ring, and most within one alkyl group weren't searched.", "structures": "The lowest few forms of each low spin, and the saddles, were relaxed in PBE0-D3(BJ), which also gave the harmonic vibrations. That used x2c-TZVPPall on C and H, and the energies' basis on other atoms.", "energies": "Single points on those structures, each with a search for lower electronic states, in x2c-TZVPPall (quadruple zeta from K on) with added diffuse functions, and with no counterpoise correction. Open shells are unrestricted, and so is a singlet where that lowers it. Each species has the spin that is lowest in ωB97M-V, which is the main method, and a saddle has the molecule's. ωB97M(2) is a double hybrid, which can fail badly for a partly filled d shell.", "plane_waves": "Four functionals that are used on metals' surfaces are shown for comparison, and enter no rate. They are PAW single points on the same structures and spins, with 10 Å or more between periodic images, and cutoffs centred on 510 or 570 eV. RPBE has no dispersion, and optB88-vdW is close kin to rev-vdW-DF2, so their agreement shows little.", "thermal_terms": "An ideal gas of rigid rotors with unscaled harmonic vibrations, in one conformer. The entropy of modes under about 100 cm⁻¹ is damped by Grimme's formula. All the methods share these terms, and the spin–orbit shift.", "charges_and_bond_orders": "Intrinsic charges come from the DFT code's own form of intrinsic atomic orbitals, and bond orders are Wiberg–Mayer indices in similar orbitals.", "rates": "A channel with a saddle has transition-state theory's rate, with no tunnelling. One without is a rough ceiling, as no path was calculated: the equilibrium constant, times the rate at which its products would rejoin at every collision of hard spheres 5 Å across. That ceiling and kT/h cap every channel. A barrier to rejoining, a change of spin or the need to line up can make the real rate lower by powers of ten. Each is then slowed to 100 Pa of N2 by Lindemann and Hinshelwood's formula, with strong collisions and harmonic states. They're forward rates alone, and an error of 10 kJ/mol changes one 8-fold at 300 °C. The shared entropies' error can be tenfold too, and isn't in the spread."}, "check_against_measurements": "On 30 measured transition metals' bond enthalpies (nearly all to F, Cl or methyl, and none of them to Zr or Hf), ωB97M-V is off by a mean of 18 kJ/mol (4.8%), and passes the marks that were set beforehand. A check on 9 measured activation energies (of β-hydride elimination from alkyls of B, Al and Ga, and of the decay of SiH4, Si2H6 and GeH4) missed its marks, as only 5 gave a saddle in PBE0. With ωB97M-V added for such saddles, 9 of the same cases give one, and ωB97M-V is off by a mean of 10 kJ/mol (6.3%), and most on Si2H6, whose saddle lies under its products. Its changes between like molecules are 83% off, and too few are clear for a verdict. Those had too few cases like this molecule's fastest channel to check it. Against 5 measured rates of silanes' and aluminium alkyls' eliminations at high pressure, the rates were off by a mean factor of 18.1 in ωB97M-V, 19.8 in PBE0-D3(BJ) and 86.0 in r²SCAN-D4. As free-energy barriers, in ωB97M-V, 8 differences between them of over 0.2 eV (0.68 on average) were 29% off, and 100% had the right sign. So ωB97M-V missed our pass mark (tenfold, with differences under 50% off and 85% right in sign). No transition metal's rate was checked, nor the slowing at low pressure.", "searched": {"starts_of_the_molecule": 50, "channels_ranked_by_the_learned_potential": 8, "saddles_sought": 1, "saddles_that_it_found": 1}, "channels": [{"reaction": "Ir(acac)3 → Ir(acac)2 + acac", "how": "a ligand leaves the metal", "products_less_the_molecule": {"enthalpy_at_298_K_kJ_per_mol": {"ωB97M-V": 311.5, "PBE0-D3(BJ)": 304.3, "r²SCAN-D4": 313.8, "ωB97M(2)": 330.1}, "agreement": "They agree on its sign, and span 26 kJ/mol, or 8% of ωB97M-V's.", "the_same_in_plane_waves": {"rev-vdW-DF2": 309.2, "r²SCAN+rVV10": 315.6, "optB88-vdW": 309.1, "RPBE": 226.7}, "spin–orbit_shift_within_those_kJ_per_mol (self-consistent two-component PBE0's)": -13.1, "PBE0-D3(BJ)_entropy_at_298_K_and_1_bar_J_per_mol_K": 233}, "ceiling_on_the_forward_rate_at_300_°C": {"log10_per_s_in_100_Pa_of_N2": {"ωB97M-V": -6.2, "PBE0-D3(BJ)": -5.6, "r²SCAN-D4": -6.4, "ωB97M(2)": -7.9}, "in_ωB97M-V": {"at_high_pressure": {"log10_per_s": -6.2, "Arrhenius_energy_kJ_per_mol": 315, "log10_of_the_prefactor_per_s": 22.4}, "log10_of_the_share_of_10_Pa_of_this_reactant_that_this_step_alone_would_split_at_equilibrium": -5.9}}}, {"reaction": "Ir(acac)3 → Ir(acac)2(CH3) + CH3C(O)CHCO", "how": "C moves from C to Ir, in a form in which a ligand has partly or wholly let go of the metal", "products_less_the_molecule": {"enthalpy_at_298_K_kJ_per_mol": {"ωB97M-V": 223.3, "PBE0-D3(BJ)": 223.5, "r²SCAN-D4": 224.9, "ωB97M(2)": 227.0}, "agreement": "They agree on its sign, and span 4 kJ/mol, or 2% of ωB97M-V's.", "the_same_in_plane_waves": {"rev-vdW-DF2": 208.2, "r²SCAN+rVV10": 227.4, "optB88-vdW": 210.0, "RPBE": 140.5}, "spin–orbit_shift_within_those_kJ_per_mol (self-consistent two-component PBE0's)": 1.8, "PBE0-D3(BJ)_entropy_at_298_K_and_1_bar_J_per_mol_K": 236}, "saddle": {"notes": "It's the lowest of 32 tries with the learned potential, refined in PBE0-D3(BJ). Only the potential's own saddle, which lies close by, was followed downhill to both sides. At the saddle these bonds of the molecule are already open: Ir–O (5.67 Å). So it may join an isomer of the molecule to a complex of the products. The opening's own barrier wasn't calculated, which makes the rate a ceiling for this route, and another molecule's saddle may be of another kind.", "over_the_molecule": {"enthalpy_at_298_K_kJ_per_mol": {"ωB97M-V": 375.2, "PBE0-D3(BJ)": 364.6, "r²SCAN-D4": 352.6, "ωB97M(2)": 370.0}, "agreement": "They agree on its sign, and span 23 kJ/mol, or 6% of ωB97M-V's.", "the_same_in_plane_waves": {"rev-vdW-DF2": 334.8, "r²SCAN+rVV10": 350.3, "optB88-vdW": 341.0, "RPBE": 329.5}, "PBE0-D3(BJ)_entropy_at_298_K_and_1_bar_J_per_mol_K": 22}, "in_PBE0-D3(BJ)": {"imaginary_wavenumber_cm⁻¹": 350, "breaking": [{"bond": "C–C", "length_Å": 1.753, "PBE0_order": 0.66}, {"bond": "Ir–O", "length_Å": 2.175, "PBE0_order": 0.41}], "forming": [{"bond": "Ir–C", "length_Å": 2.249, "PBE0_order": 0.34}], "atoms_Å": "Ir 0.000 0.000 0.000; C 2.838 3.115 0.735; H 3.461 3.648 0.019; H 2.501 3.866 1.451; H 3.409 2.345 1.252; C 1.663 2.486 0.056; O 1.516 1.226 0.410; C 0.859 3.148 -0.820; H 0.056 2.607 -1.298; C 1.014 4.538 -1.189; C 0.055 5.020 -2.258; H -0.980 4.833 -1.960; H 0.203 6.084 -2.432; H 0.222 4.469 -3.187; O 1.833 5.313 -0.712; C -0.369 -0.544 4.177; H -0.971 -0.069 4.947; H -0.585 -1.613 4.151; H 0.689 -0.430 4.420; C -0.628 0.042 2.827; O 0.066 -0.498 1.902; C -1.536 1.079 2.676; H -2.034 1.437 3.564; C -1.837 1.710 1.470; C -2.787 2.860 1.435; H -3.270 3.021 2.396; H -2.232 3.758 1.154; H -3.540 2.689 0.665; O -1.346 1.416 0.339; C 1.517 -1.513 -0.681; H 1.250 -2.481 -0.271; H 2.193 -0.930 -0.047; H 2.099 -1.649 -1.598; C 0.237 -0.901 -1.711; O 0.424 0.270 -2.116; C -0.709 -1.909 -2.107; H -0.765 -2.312 -3.105; C -1.615 -2.095 -1.109; C -2.767 -3.036 -1.167; H -2.685 -3.759 -0.353; H -3.700 -2.488 -1.024; H -2.800 -3.568 -2.115; O -1.516 -1.385 -0.020"}}, "ceiling_on_the_forward_rate_at_300_°C": {"log10_per_s_in_100_Pa_of_N2": {"ωB97M-V": -19.8, "PBE0-D3(BJ)": -18.8, "r²SCAN-D4": -17.7, "ωB97M(2)": -19.3}, "in_ωB97M-V": {"at_high_pressure": {"log10_per_s": -19.8, "Arrhenius_energy_kJ_per_mol": 384, "log10_of_the_prefactor_per_s": 15.2}, "log10_of_the_share_of_10_Pa_of_this_reactant_that_this_step_alone_would_split_at_equilibrium": -1.9}}}], "these_channels_together": {"conditions": "10 Pa of the vapour in 100 Pa of N2. In ωB97M-V at 300 °C the fastest is Ir(acac)3 → Ir(acac)2 + acac, which has only a ceiling. It's for single molecules, with no oligomer counted.", "fastest_of_them_at_300_°C": "the same in every method", "log10_of_the_ceiling_on_the_forward_rate_per_s": {"100 °C": {"ωB97M-V": -21.6, "PBE0-D3(BJ)": -20.6, "r²SCAN-D4": -21.9, "ωB97M(2)": -24.2}, "200 °C": {"ωB97M-V": -12.3, "PBE0-D3(BJ)": -11.5, "r²SCAN-D4": -12.6, "ωB97M(2)": -14.4}, "300 °C": {"ωB97M-V": -6.2, "PBE0-D3(BJ)": -5.6, "r²SCAN-D4": -6.4, "ωB97M(2)": -7.9}, "400 °C": {"ωB97M-V": -2.0, "PBE0-D3(BJ)": -1.4, "r²SCAN-D4": -2.2, "ωB97M(2)": -3.4}}, "spread_across_methods_in_powers_of_ten": {"100 °C": 3.6, "200 °C": 2.8, "300 °C": 2.3, "400 °C": 2.0}, "°C_at_which_the_ceiling_on_the_forward_rate_reaches_0.01_per_s": {"ωB97M-V": 400, "PBE0-D3(BJ)": 385, "r²SCAN-D4": 405, "ωB97M(2)": 440}, "°C_at_which_Ir(acac)3 → Ir(acac)2 + acac_alone_would_split_1%_of_10_Pa_of_its_reactant_at_equilibrium": {"ωB97M-V": 515, "PBE0-D3(BJ)": 495, "r²SCAN-D4": 520, "ωB97M(2)": 560}}, "species": [{"species": "Ir(acac)3", "spin_in_ωB97M-V": "singlet", "spins_relaxed_in_DFT": ["singlet"], "in_PBE0-D3(BJ)": {"ligands": [{"ligand": "acac", "count": 3, "distances_Å": {"Ir–O": [2.001, 2.001]}, "summed_bond_order": 0.88, "intrinsic_charge_e": -0.42}], "centre's_charge_e": {"intrinsic": 1.28, "Bader": 1.66}, "dipole_moment_D": 0.02, "highest_filled_level_eV": -5.65, "orbital_gap_eV": 4.68, "zero_point_energy_kJ_per_mol": 898.5, "entropy_at_298_K_J_per_mol_K": 684, "atoms_Å": "Ir 0.000 0.000 0.000; C 3.151 2.731 0.818; H 3.552 3.571 0.256; H 2.796 3.079 1.790; H 3.946 2.007 1.005; C 2.028 2.049 0.097; O 1.510 1.086 0.737; C 1.655 2.502 -1.171; H 2.210 3.342 -1.564; C 0.644 1.989 -1.988; C 0.388 2.621 -3.322; H 0.454 1.860 -4.101; H -0.631 3.015 -3.340; H 1.087 3.425 -3.539; O -0.119 1.013 -1.722; C -2.721 2.287 2.328; H -3.048 2.200 3.362; H -2.260 3.264 2.173; H -3.589 2.230 1.669; C -1.746 1.213 1.949; O -1.305 1.310 0.764; C -1.416 0.229 2.883; H -1.890 0.306 3.850; C -0.542 -0.846 2.703; C -0.311 -1.801 3.835; H -0.908 -1.555 4.711; H -0.549 -2.814 3.506; H 0.747 -1.789 4.103; O 0.112 -1.121 1.653; C 2.234 -3.023 -1.980; H 1.931 -3.885 -2.571; H 2.841 -3.359 -1.137; H 2.858 -2.366 -2.587; C 1.060 -2.251 -1.460; O 1.373 -1.208 -0.811; C -0.232 -2.717 -1.714; H -0.310 -3.627 -2.291; C -1.435 -2.137 -1.303; C -2.730 -2.788 -1.684; H -3.312 -2.989 -0.783; H -3.311 -2.095 -2.296; H -2.580 -3.714 -2.233; O -1.568 -1.077 -0.622"}}, {"species": "Ir(acac)2", "spin_in_ωB97M-V": "doublet", "spins_relaxed_in_DFT": ["doublet"], "in_PBE0-D3(BJ)": {"ligands": [{"ligand": "acac", "count": 2, "distances_Å": {"Ir–O": [1.965, 1.965]}, "summed_bond_order": 1.02, "intrinsic_charge_e": -0.42}], "centre's_charge_e": {"intrinsic": 0.84, "Bader": 1.15}, "atoms_Å": "Ir 0.000 0.000 0.000; C -3.828 -1.267 1.293; H -4.575 -0.828 1.951; H -4.266 -1.431 0.307; H -3.535 -2.245 1.681; C -2.615 -0.403 1.159; O -1.713 -0.878 0.393; C -2.541 0.810 1.843; H -3.388 1.079 2.457; C -1.474 1.706 1.805; C -1.534 2.976 2.593; H -1.429 3.826 1.917; H -0.691 3.011 3.287; H -2.463 3.071 3.150; O -0.398 1.551 1.139; C 3.830 1.264 -1.291; H 4.269 1.424 -0.304; H 4.575 0.826 -1.951; H 3.538 2.243 -1.675; C 2.615 0.401 -1.158; O 1.713 0.877 -0.393; C 2.541 -0.811 -1.842; H 3.388 -1.082 -2.456; C 1.473 -1.706 -1.806; C 1.531 -2.975 -2.595; H 0.692 -3.006 -3.293; H 2.463 -3.074 -3.147; H 1.418 -3.826 -1.920; O 0.397 -1.551 -1.139"}}, {"species": "acac", "spin_in_ωB97M-V": "doublet", "in_PBE0-D3(BJ)": {"bond_lengths_Å": {"C–H": [1.08, 1.09], "C–C": [1.46, 1.5], "C–O": [1.22]}, "atoms_Å": "C 0.000 0.000 0.000; H -0.935 0.480 0.280; H 0.037 -1.022 0.381; H 0.848 0.515 0.453; C 0.118 0.008 -1.492; O -0.749 0.499 -2.202; C 1.276 -0.571 -2.166; H 1.235 -0.497 -3.248; C 2.431 -1.211 -1.556; C 3.485 -1.723 -2.500; H 3.055 -2.457 -3.186; H 4.295 -2.178 -1.937; H 3.875 -0.906 -3.112; O 2.542 -1.328 -0.346"}}, {"species": "Ir(acac)2(CH3)", "spin_in_ωB97M-V": "singlet", "spins_relaxed_in_DFT": ["singlet"], "in_PBE0-D3(BJ)": {"ligands": [{"ligand": "CH3", "count": 1, "distances_Å": {"Ir–C": [2.011]}, "summed_bond_order": 0.97, "intrinsic_charge_e": -0.11}, {"ligand": "acac", "count": 2, "distances_Å": {"Ir–O": [1.998, 1.998]}, "summed_bond_order": 0.88, "intrinsic_charge_e": -0.45}], "centre's_charge_e": {"intrinsic": 1.0, "Bader": 1.23}, "atoms_Å": "Ir 0.000 0.000 0.000; C -1.182 -0.106 -1.624; H -0.683 0.379 -2.466; H -2.124 0.403 -1.412; H -1.368 -1.155 -1.863; C 3.435 -0.280 -2.492; H 3.035 -1.006 -3.202; H 4.092 -0.825 -1.811; H 4.014 0.469 -3.027; C 2.307 0.323 -1.712; O 1.598 -0.520 -1.081; C 2.128 1.709 -1.725; H 2.824 2.280 -2.323; C 1.166 2.440 -1.022; C 1.162 3.935 -1.119; H 1.957 4.309 -1.760; H 0.197 4.269 -1.505; H 1.273 4.361 -0.120; O 0.261 1.962 -0.272; C -3.434 0.283 2.490; H -3.020 0.914 3.279; H -4.078 -0.472 2.936; H -4.027 0.928 1.840; C -2.312 -0.321 1.702; O -1.544 0.527 1.152; C -2.186 -1.712 1.642; H -2.935 -2.286 2.167; C -1.173 -2.439 1.011; C -1.168 -3.933 1.113; H -1.198 -4.363 0.110; H -0.233 -4.260 1.573; H -2.006 -4.311 1.694; O -0.207 -1.956 0.343"}}, {"species": "CH3C(O)CHCO", "spin_in_ωB97M-V": "singlet", "in_PBE0-D3(BJ)": {"bond_lengths_Å": {"C–H": [1.08, 1.09], "C–C": [1.32, 1.47, 1.51], "C–O": [1.15, 1.21]}, "atoms_Å": "C 0.000 0.000 0.000; H -0.542 -0.841 -0.424; H 0.526 0.530 -0.798; H 0.750 -0.366 0.705; C -0.971 0.925 0.684; O -2.165 0.742 0.661; C -0.413 2.088 1.390; H -1.083 2.780 1.883; C 0.881 2.327 1.450; O 2.015 2.519 1.491"}}], "relaxed_again_in_plane_waves": {"method": "From the same search, relaxed in rev-vdW-DF2 with the spin held, and with vibrations by finite differences. Its entropy is harmonic, at 1 bar, with softer modes raised to 50 cm⁻¹.", "species": [{"species": "Ir(acac)3", "in_rev-vdW-DF2": {"spin": "singlet", "entropy_at_298_K_J_per_mol_K": 740, "wavenumbers_cm⁻¹_(imaginary_as_negative)": "33 34 42 45 46 50 53 55 56 68 69 70 173 173 174 194 198 199 219 220 220 254 257 257 270 278 279 316 316 322 431 435 435 464 464 473 536 536 537 636 637 647 653 653 657 687 687 695 769 769 770 922 922 923 941 944 944 1003 1003 1003 1013 1013 1014 1016 1017 1017 1017 1017 1018 1194 1194 1195 1260 1260 1262 1348 1348 1348 1350 1350 1351 1403 1410 1410 1420 1420 1421 1422 1422 1422 1426 1426 1427 1451 1461 1461 1515 1517 1517 1528 1528 1534 2954 2954 2954 2954 2954 2954 3010 3010 3010 3010 3010 3010 3051 3051 3052 3052 3052 3052 3105 3106 3106"}}]}, "run_times": ["search over shapes, conformers and spins, with the learned potential OrbMol-v2, 3 runs (29 to 43 atoms): 230 to 374 s each on 16 vCPUs (AMD EPYC, Intel Xeon).", "rev-vdW-DF2 relaxations and vibrations in plane waves, in the DFT code (43 atoms): 1,714 s on 32 vCPUs (AMD EPYC).", "single points in four functionals in plane waves, in the DFT code, 3 runs (43 atoms): 79 to 113 s each on 32 vCPUs (AMD EPYC).", "PBE0-D3(BJ) relaxations and vibrations, in the DFT code (43 atoms): 671 s on 32 vCPUs (AMD EPYC).", "single points in four functionals, with PBE0's charges and bond orders, in the DFT code, 2 runs (43 atoms): 294 to 302 s each on 32 vCPUs (AMD EPYC).", "survey of the ways to fall apart, with the learned potential OrbMol-v2 (43 atoms): 141 s on 16 vCPUs (AMD EPYC).", "PBE0 single points without and with spin–orbit coupling, in the DFT code, 4 runs (29 to 43 atoms): 31 to 91 s each on 16 vCPUs (AMD EPYC).", "PBE0-D3(BJ) relaxations and vibrations, in the DFT code, 2 runs (29 to 33 atoms): 452 to 716 s each on 16 vCPUs (AMD EPYC).", "single points in four functionals, with PBE0's charges and bond orders, in the DFT code, 2 runs (29 to 33 atoms): 383 to 413 s each on 16 vCPUs (AMD EPYC).", "single points in four functionals in plane waves, in the DFT code, 2 runs (29 to 33 atoms): 170 to 246 s each on 16 vCPUs (AMD EPYC).", "search over shapes, conformers and spins, with the learned potential OrbMol-v2, 2 runs (10 to 14 atoms): 22 to 24 s each on 4 vCPUs (AMD EPYC, Intel Xeon).", "PBE0-D3(BJ) relaxations and vibrations, in the DFT code, 2 runs (10 to 14 atoms): 38 to 58 s each on 4 vCPUs (AMD EPYC).", "single points in four functionals, with PBE0's charges and bond orders, in the DFT code, 2 runs (10 to 14 atoms): 24 to 64 s each on 4 vCPUs (AMD EPYC).", "PBE0 single points without and with spin–orbit coupling, in the DFT code, 2 runs (10 to 14 atoms): 5 to 105 s each on 4 vCPUs (AMD EPYC).", "single points in four functionals in plane waves, in the DFT code, 2 runs (10 to 14 atoms): 81 to 119 s each on 8 vCPUs (AMD EPYC).", "search for a saddle point, with the learned potential OrbMol-v2 (43 atoms): 790 s on 16 vCPUs (Intel Xeon).", "PBE0-D3(BJ) saddle search and vibrations, in the DFT code (43 atoms): 386 s on 32 vCPUs (AMD EPYC)."]}